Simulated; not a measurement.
{"formula": "Ca2Rh4Sb3As", "space_group": "P-4m2", "property": "plasma frequency and Fermi velocity", "method": {"name": "r²SCAN", "program": "The DFT code and BoltzTraP2 26.3.1", "known_error": "In our tests on 28 metals, its plasma frequencies missed the measured ones by 13% in the median and were mostly too high, most of all in the magnets Fe and FeSn, at 1.7 and 2.6 times the measured."}, "notes": ["BoltzTraP2 interpolated the bands from 252 irreducible k-points. The sums over the Fermi surface are at 300 K, without spin–orbit coupling. The plasma frequency is Drude's, unscreened. All electrons are taken to have one mean free path λ, which isn't calculated. Correlations that make electrons heavier are left out."], "structure": {"cell": {"a": 4.408, "c": 10.551}, "sites": [["Ca", "2g", 0, 0.5, 0.2578], ["Rh", "1a", 0, 0, 0], ["Rh", "1b", 0.5, 0.5, 0], ["Rh", "2g", 0, 0.5, 0.6206], ["Sb", "1c", 0.5, 0.5, 0.5], ["Sb", "2g", 0, 0.5, 0.8644], ["As", "1d", 0, 0, 0.5]], "relaxed_in": "r²SCAN", "starting_structure": "a calculated one from the Alexandria database"}, "values": {"plasma_frequency_eV": 3.5, "rms_fermi_velocity_1e5_m_per_s": 4.15, "resistivity_times_mean_free_path_1e-16_ohm_m2": 17.7, "lowest_plasma_frequency_eV": 1.57, "highest_plasma_frequency_eV": 4.14, "resistivity_times_mean_free_path_along_best_axis_1e-16_ohm_m2": 12.8, "resistivity_times_mean_free_path_along_worst_axis_1e-16_ohm_m2": 74.8}, "ground_state": {"method": "r²SCAN", "program": "dft", "energy_above_hull_meV_per_atom": 64, "magnetic_order": "none"}, "notes_on_the_results": {"notes": ["The plasma frequency is 4.14 eV in the ab plane and 1.57 along c, with a root mean square of 3.50. On their own k-mesh, these sums have 0.56 states per eV and atom at the Fermi level.", "The resistivity times λ is 12.8 × 10⁻¹⁶ Ω m² in the ab plane and 74.8 along c, with a harmonic mean of 17.7."]}, "run_times": {"this_property": ["r²SCAN single point with band energies (10 atoms, 256 k-points, bands at 50 k-points): 34 s on 4 vCPUs (AMD EPYC).", "r²SCAN single point with band energies, 4 runs (10 atoms, 256 k-points): from 16 s (bands at 105 k-points) to 62 s (bands at 320 k-points) on 16 vCPUs, summing to 2.1 min.", "BoltzTraP2, band interpolation and Boltzmann transport, 3 runs (10 atoms, 8 bands): from 4 s (50 irreducible k-points) to 5 s (252 irreducible k-points) on 4 vCPUs (Intel Xeon), summing to 13 s.", "Together these used 37 vCPU-minutes."]}}